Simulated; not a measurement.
{"formula": "CaYAu2", "space_group": "Amm2", "property": "optical response and colour of a metal", "method": {"name": "r²SCAN", "program": "dft", "known_error": "In our tests on 21 metals, its reflectance near 633 nm missed the measured one by 4 percentage points in the median, but by 19 to 28 in copper, TiN and AuAl₂, and in an earlier test by 38 in VN."}, "notes": ["The spectrum is that of independent particles, without local fields or spin–orbit coupling. The free electrons' damping isn't calculated, but taken as 0.1 eV. The transitions between bands are smeared by 0.1 eV, and their lifetimes, which would smooth peaks and dips, are left out.", "A reflectance is a flat surface's at normal incidence, and the colour is that of its mirror reflection in daylight. They and ε are means over polarisations. The film is free-standing and has that mean ε, and the sunlight is AM1.5G. The sphere is far smaller than the wavelength, and a value for a range is a mean over photon energy.", "r²SCAN puts the filled d bands of Au too high, so any transitions from them begin too low, in a true metal by some tenths of an eV.", "The lowest plasmon is taken as the first energy at which ε₁ rises through zero with an ε₂ under 2, or under 5 if that zero is sharp. The strongest peak of energy loss can lie far higher. Over 8 eV ε₁ often grazes zero, so the plasmon can be many eV wide, and another zero could have counted. Its energy hasn't been tested against measurement."], "structure": {"cell": {"a": 4.677, "b": 3.803, "c": 10.907}, "sites": [["Ca", "2a", 0, 0, 0], ["Y", "2b", 0.5, 0, 0.2749], ["Au", "2a", 0, 0, 0.7261], ["Au", "2b", 0.5, 0, 0.5541]], "relaxed_in": "r²SCAN", "starting_structure": "a calculated one from the Open Quantum Materials Database"}, "values": {"unscreened_plasma_energy_of_free_electrons_eV": 4.04, "least_unscreened_plasma_energy_over_polarisations_eV": 3.34, "polarisation_of_plasmon_and_onset": "along a", "lowest_plasmon_eV": 11.89, "interband_onset_eV": null, "reflectance_percent": {"450 nm": 47, "550 nm": 57, "633 nm": 60, "650 nm": 62}, "permittivity_at_633_nm": {"ε1": -6.1, "ε2": 9.3}, "interband_ε2": {"0.5 eV": 71, "0.75 eV": 62, "1 eV": 40, "1.25 eV": 26, "1.5 eV": 16, "2 eV": 9.4, "3 eV": 4.7, "5 eV": 6.0}, "plasmonic_quality_−ε1/ε2_at_633_nm": 0.65, "colour_CIELAB": {"L*": 80, "a*": -1, "b*": 10, "C*": 10}, "sunlight_absorbed_by_an_opaque_piece_percent": 35, "daylight_through_a_10_nm_film_percent": 43, "width_of_hyperbolic_range_eV": 0.0, "absorption_of_a_small_sphere_in_water_um2_per_um3": {"400 to 700 nm": 36, "700 to 1350 nm": 4.8}, "mean_interband_ε2_from_800_to_2500_nm": 43}, "ground_state": {"method": "r²SCAN", "program": "dft", "energy_above_hull_meV_per_atom": 23, "magnetic_order": "none"}, "notes_on_the_results": {"notes": ["The free electrons' plasma energy is 4.04 eV (4.6 along a, 4.1 along b and 3.3 along c). The plasmon is given for light polarised along a, where the crystal conducts best. That polarisation's ε₁ first rises through zero at 2.56 eV, but with an ε₂ of 4.8 that is too damped to count as a plasmon. With such a loss a zero counts only if its width is under a fifth of its energy, and this one's width is 1.07 eV. The lowest zero that is sharp, or has little loss, is the plasmon at 11.89 eV.", "Up to 8 eV, the mean ε₂ of the transitions between bands has a local peak of 6.3 at 3.5 eV. For light polarised along a, the ε₂ of the transitions between bands is already over 1 at 0.3 eV, the lowest energy that is looked at, so no onset is given. A clear window, in which it stays under 1 just above the plasmon, is looked for only where the plasmon lies under 5 eV.", "At 633 nm, depending on the polarisation, it reflects 64% along a, 57% along b and 59% along c, a contrast of 8 points by the unrounded values.", "Between 0.5 and 5 eV, a small sphere of it in water absorbs with its most prominent peak at 2.84 eV, where its cross-section for each volume is 55 μm² per μm³ and ε is −1.8 + 3.6i for the polarisation that absorbs most. The sphere's plasmon needs ε₁ near −3.5 and a small ε₂.", "From 2.56 eV to 4.02 eV, ε₁ is negative for one polarisation and positive for another, and that is the widest of several such stretches. But to count as hyperbolic it has to be larger in size than ε₂ in both, and no such range is 0.05 eV wide. Within that stretch it comes nearest at 3.28 eV, where ε is 1.8 + 5.8i along a, −1.3 + 3.9i along b and 1.3 + 5.8i along c."]}, "run_times": {"this_property": ["r²SCAN single point with independent-particle optics (4 atoms, 576 k-points, 69 bands, k·p interpolation between the k-points): 69 s on 4 vCPUs (AMD EPYC)."]}}